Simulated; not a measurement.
{"series": "Knocking Ga, kicked with any ligands of its own, off bare GaAs(110), along the normal, after a modification (added Cl)", "what_changes": "the coverage, and with it the site", "about": "These values are gathered from the members' own records, and the series may have further members that aren't given here. A pair of members is compared in the methods that have both. The methods disagree on it if two put it in opposite orders, each by more than any stated margin, and it's otherwise too close to tell if one is within that margin. Signs are counted likewise. A percentage is null where the mean size is within the margin. Agreement between methods doesn't show that they're right.", "quantities": [{"quantity": "the least kick that takes it off, in eV", "methods_and_checks": ["Molecular dynamics in r²SCAN in VASP, on few k-points, with each threshold found to within 3%. Where surfaces are compared, each has one site, chosen for its few bonds to the host, and beside a foreign atom if any is. It needn't be the easiest site. A group's atoms all get the same velocity, and the threshold for a recoil of just one of them could be quite different. A sample was searched again in other functionals. Three thresholds in r²SCAN were checked against electron-beam damage. A threshold's largest part is the energy to free an atom, which was checked by 24 elements' cohesive energies, without zero-point or spin–orbit terms. In r²SCAN those are a mean of 0.36 eV (6%) off, and the differences between elements 0.51 eV (25%), of which 94% have the right sign. The three thresholds meet the marks that were set beforehand, and those differences miss theirs, of 20%. Neither check has a surface of this sort, so it's unchecked."], "members": [{"member": "none: Ga from atom 48, with 3 bonds to As", "r²SCAN": 6.27}, {"member": "2 in the cell, or 1.5 per nm²: GaCl from atom 51, with 3 bonds to As", "r²SCAN": 4.89}, {"member": "8 in the cell, or 5.9 per nm²: GaCl from atom 38, with 3 bonds to As and Cl", "note": "Its own record lists doubts.", "r²SCAN": 4.09}, {"member": "12 in the cell, or 8.9 per nm²: GaCl₃ from atom 67, with 1 bond to Cl", "note": "Its own record lists doubts.", "r²SCAN": 0.665}]}, {"quantity": "the frozen removal energy, in eV", "methods_and_checks": ["In VASP, on few k-points. The energy to take the kicked atoms far away with every atom frozen, theirs and the slab's, as single points on the r²SCAN structure. The slab and the free atoms are each neutral, and each the lowest that a few starting spins led to. The other methods start from r²SCAN's electronic states, and only rVV10 has long-range dispersion. Nothing relaxes, so it's more than a desorption energy. It can't be measured."], "members": [{"member": "none: Ga from atom 48, with 3 bonds to As", "r²SCAN": 5.77, "r²SCAN+rVV10": 5.96, "PBEsol": 5.97, "RPBE": 4.84, "HSE06": 5.75}, {"member": "2 in the cell, or 1.5 per nm²: GaCl from atom 51, with 3 bonds to As", "r²SCAN": 3.57, "r²SCAN+rVV10": 3.85, "PBEsol": 3.58, "RPBE": 2.54, "HSE06": 3.51}, {"member": "8 in the cell, or 5.9 per nm²: GaCl from atom 38, with 3 bonds to As and Cl", "note": "Its own record lists doubts.", "r²SCAN": 3.23, "r²SCAN+rVV10": 3.48, "PBEsol": 3.3, "RPBE": 2.34, "HSE06": 3.2}, {"member": "12 in the cell, or 8.9 per nm²: GaCl₃ from atom 67, with 1 bond to Cl", "note": "Its own record lists doubts.", "r²SCAN": 0.92, "r²SCAN+rVV10": 1.27, "PBEsol": 0.82, "RPBE": 0.29, "HSE06": 0.7}], "agreement": {"margin": 0.1, "all methods": {"on_each_member's_sign": {"agree": 4, "disagree": 0}, "on_each_pair's_order": {"agree": 6, "disagree": 0}}, "r²SCAN+rVV10 against r²SCAN": {"on_each_member's_sign": {"agree": 4, "disagree": 0}, "on_each_pair's_order": {"agree": 6, "disagree": 0}, "mean_difference": 0.268, "mean_absolute_difference_as_percent_of_the_mean_size": 7.9, "mean_absolute_difference_in_changes_between_members_as_percent_of_their_mean_size": 3.4}, "PBEsol against r²SCAN": {"on_each_member's_sign": {"agree": 4, "disagree": 0}, "on_each_pair's_order": {"agree": 6, "disagree": 0}, "mean_difference": 0.045, "mean_absolute_difference_as_percent_of_the_mean_size": 2.8, "mean_absolute_difference_in_changes_between_members_as_percent_of_their_mean_size": 6.4}, "RPBE against r²SCAN": {"on_each_member's_sign": {"agree": 4, "disagree": 0}, "on_each_pair's_order": {"agree": 6, "disagree": 0}, "mean_difference": -0.87, "mean_absolute_difference_as_percent_of_the_mean_size": 25.8, "mean_absolute_difference_in_changes_between_members_as_percent_of_their_mean_size": 8.3}, "HSE06 against r²SCAN": {"on_each_member's_sign": {"agree": 4, "disagree": 0}, "on_each_pair's_order": {"agree": 6, "disagree": 0}, "mean_difference": -0.0825, "mean_absolute_difference_as_percent_of_the_mean_size": 2.4, "mean_absolute_difference_in_changes_between_members_as_percent_of_their_mean_size": 4.2}}}]}